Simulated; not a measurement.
{"material": "amorphous Zr₆₆Pd₂₁N₁₃", "family": "amorphous metals", "design": {"base": "Zr", "second": "N", "second_percent": 13, "third": "Pd", "third_percent": 21, "fourth": null, "fourth_percent": 0}, "nominal_atomic_percent": {"N": 13.0, "Pd": 21.0, "Zr": 66.0}, "method": "The learned potential PET-MAD-S 1.6 cooled 6 melts of about 100 atoms (starting temperature 3500 to 3700 K) at 77 to 82 K/ps, with its pressure corrected to DFT's, to 45% of their starting temperature, and then to 300 K in a few ps. r²SCAN then relaxed each glass's atoms and volume at 0 K. Where there is nitrogen, springs keep its atoms from pairing while a cell is hot, so a real melt might lose that nitrogen as gas. So fast a quench leaves more disorder than a real glass has, and the composition may really crystallise or unmix. VASP then calculated the cells in r²SCAN at one k-point, without spin. A cell counts as relaxed if no force is over 0.15 eV/Å. A learned potential proposes how the ions follow a strain, and directions in which it slides are pinned. That can leave one cell's modulus a fifth too high. The moduli are Voigt's averages, an upper bound. Neighbours are counted within the mean of their solid-angle shells (but within 0.4 Å of the sum of their covalent radii for a pair with N), and their means are over the atoms. The mean bond length averages each kind of bond's median. In the list of neighbours alone, the pairs of Zr with any metal are instead counted up to the first minimum in each pair's radial distribution function, pooled over our metallic glasses: 3.98 Å for Pd–Zr and 4.18 Å for Zr–Zr. Those minima are broad, and cutoffs that were 0.1 Å shorter would lower the count around Zr by 2%. The longest of those pairs needn't touch. Of the pairs that lie beyond the solid-angle shells, 11% are of two metal atoms that are bonded to the same N atom, and so are second neighbours, as in a nitride. The solid-angle shells leave out a large atom's furthest neighbours, so the mean coordination number is under this list's average of 12.7, and the mean bond length is shorter than it would be over this list's pairs. Counts up to those minima weren't in the check against measurements. The formation energy is from the elements' crystals and molecules, whose runs had their own cutoff and k-meshes, with no correction.", "check_against_measurements": {"summary": "Against measurements on amorphous metals, this method's mean error, and its root-mean-square error in a change, were: density 3% high and 9% (31 cases); Young's modulus 9% low and 17% (58 cases, and 2 with no value). Over amorphous materials of all sorts, they were 1% high and 2% for 50 bond lengths, and 1% high and 13% for 53 coordination numbers. No formation energy or thermal conductivity was compared. Magnetisations were compared almost only for alloys rich in Fe, Co and Ni. The spins start parallel, so a dilute alloy can keep a moment here and really be no ferromagnet, as Co₄₅Y₅₅ did, with 0.12 T.", "properties": {"density": {"bar": "missed, with an error in a change of 9%, against a bar of 5.5% and 80% for predicting no change", "least_change_taken_as_resolved": "10%"}, "Young's modulus": {"bar": "missed, with an error in a change of 17% (20% among films), against a bar of 11% and 81% for predicting no change", "least_change_taken_as_resolved": "22%"}}}, "density_g_per_cm3": {"mean": 7.357, "standard_error": 0.017, "cells": 6}, "youngs_modulus_gpa": null, "mean_coordination": {"mean": 11.533, "standard_error": 0.056, "cells": 6}, "mean_bond_length_angstrom": {"mean": 2.996, "standard_error": 0.006, "cells": 6}, "formation_energy_ev_per_atom": {"mean": -0.665, "standard_error": 0.014, "cells": 6}, "reuss_lower_bound_on_youngs_modulus_gpa": null, "neighbours": {"N": {"Zr": {"number": 5.833, "median_distance_angstrom": 2.268}}, "Pd": {"Pd": {"number": 1.778, "median_distance_angstrom": 2.908}, "Zr": {"number": 9.206, "median_distance_angstrom": 2.94}}, "Zr": {"N": {"number": 1.149, "median_distance_angstrom": 2.268}, "Pd": {"number": 2.929, "median_distance_angstrom": 2.94}, "Zr": {"number": 10.52, "median_distance_angstrom": 3.278}}}, "notes_on_the_results": {"why_null": "Values of youngs_modulus_gpa and reuss_lower_bound_on_youngs_modulus_gpa that aren't known to be sound are left out."}, "run_times": ["melt and quench on the learned potential PET-MAD-S 1.6 (with VASP's single points, to correct its pressure), 6 runs (98 to 102 atoms): 8,261 to 8,919 s each on 4 vCPUs (AMD EPYC).", "r²SCAN relaxation in VASP, 6 runs (98 to 102 atoms): 2,486 to 7,562 s each on 16 vCPUs (AMD EPYC, Intel Xeon).", "r²SCAN elastic constants in VASP, 6 runs (98 to 102 atoms): 2,025 to 4,717 s each on 16 vCPUs (AMD EPYC, Intel Xeon)."]}